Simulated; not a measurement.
{"formula": "Sr2IrGa2", "space_group": "C2/m", "property": "relaxed structure and formation energy", "method": {"name": "r²SCAN", "program": "dft", "known_error": "On alloys and other crystals with few anions or none in our tests, it missed measured formation enthalpies by 0.05 eV per atom and volumes by 1.5% on average. Its competing phases and elements may have used any of our builds. Put on one zero, their energies agreed within 0.13 meV per atom in nine of ten, but about one magnetic run in fifty ended in another state."}, "notes": ["A learned potential took the relaxation's first steps, and DFT finished it. No distortion of lower symmetry was looked for, except any that an order of spins or orbitals brings, so the crystal may be unstable against one.", "The values with spin–orbit coupling rest on a further run, with no atom moved. All the others leave it out.", "The hull is built from a list of measured and predicted phases of these elements, in the same method. Most of those were relaxed by a learned potential and then loosely by DFT, which in a few left the potential's cell as it was.", "In our tests the cohesive energies of 22 transition metals missed by 0.4 eV per atom on average, and a compound carries its elements' errors in proportion.", "The states at the Fermi level are averaged over about 0.1 eV.", "A label such as Sr1 counts that element's sites, in the structure's order.", "The formation energy is relative to fcc Sr (ferromagnetic in r²SCAN, unlike the real metal; the moments lower that metal by about 8 meV per Sr atom), fcc Ir and α-Ga.", "Our list of phases has no other structure of this formula, so none was compared."], "values": {"formation_energy_eV_per_atom": -0.54, "energy_above_hull_meV_per_atom": 29, "cohesive_energy_eV_per_atom": 3.82, "band_gap_eV": 0.0, "states_at_fermi_level_per_eV_per_atom": 0.54, "unenhanced_sommerfeld_coefficient_mJ_per_K2_per_mol_of_atoms": 1.28, "density_g_per_cm3": 6.56, "volume_Å3_per_atom": 25.65, "magnetic_order": "none", "formation_energy_with_spin_orbit_eV_per_atom": -0.531, "band_gap_with_spin_orbit_eV": 0.0, "states_at_fermi_level_with_spin_orbit_per_eV_per_atom": 0.56, "dimensions_of_bonding": 3, "is_polar": false, "nearest_neighbours_Å": {"Ir–Ga": 2.5, "Sr–Ga": 3.19}, "neighbours": {"Sr1": "7 Ga at 3.28 to 3.64 Å, 4 Ir (2 at 3.31, 1 at 3.39 and 1 at 3.76 Å) and 3 Sr (1 at 3.59 and 2 at 3.91 Å)", "Sr2": "6 Ga at 3.19 to 3.55 Å, 2 Ir at 3.24 Å and 6 Sr at 3.91 to 4.13 Å", "Ir": "4 Ga (2 at 2.50, 1 at 2.54 and 1 at 2.58 Å) and 5 Sr (2 at 3.24, 2 at 3.31 and 1 at 3.39 Å)", "Ga1": "3 Ir (2 at 2.50 and 1 at 2.58 Å), 2 Ga at 3.15 Å and 6 Sr at 3.26 to 3.64 Å", "Ga2": "1 Ir at 2.54 Å, 1 Ga at 2.76 Å (Ir–Ga–Ga 120°) and 7 Sr at 3.19 to 3.55 Å"}, "shortest_distances_of_other_pairs_Å": {"Ir–Ir": 3.98}, "lowest_mixture_of_other_formulas": [{"formula": "Sr3Ir2Ga3", "space_group": "Pnma", "share_of_atoms": 0.8, "formation_energy_eV_per_atom": -0.586, "structure_is_from": "Alexandria"}, {"formula": "Sr8Ga7", "space_group": "P2_13", "share_of_atoms": 0.167, "formation_energy_eV_per_atom": -0.481, "structure_is_from": "the Materials Project"}, {"formula": "SrGa2", "space_group": "P6/mmm", "share_of_atoms": 0.033, "formation_energy_eV_per_atom": -0.602, "structure_is_from": "the Materials Project"}], "energy_above_that_mixture_meV_per_atom": 29}, "structure": {"cell": {"a": 11.773, "b": 4.344, "c": 11.277, "beta": 117.19}, "sites": [["Sr", "4i", 0.006, 0, 0.1621], ["Sr", "4i", 0.1948, 0, 0.6183], ["Ir", "4i", 0.2946, 0, 0.1634], ["Ga", "4i", 0.3078, 0, 0.9415], ["Ga", "4i", 0.4979, 0, 0.6214]], "relaxed_in": "r²SCAN", "before_relaxation": {"source": "a calculated one from the Alexandria database", "space_group": "C2/m", "cell": {"a": 11.732, "b": 4.409, "c": 11.312, "beta": 116.89}, "sites": [["Sr", "4i", 0.0048, 0, 0.1627], ["Sr", "4i", 0.1955, 0, 0.6185], ["Ir", "4i", 0.293, 0, 0.1629], ["Ga", "4i", 0.3113, 0, 0.9417], ["Ga", "4i", 0.4985, 0, 0.6211]]}}, "notes_on_the_results": {"notes": ["The relaxed crystal is itself among the listed phases, one from Alexandria.", "No lower state came from starting with parallel or opposed spins."]}, "run_times": {"relaxation_and_ground_state": ["The learned potential PET-MAD, first guess at the structure, which DFT may not use (10 atoms): 16 s on 4 vCPUs (AMD EPYC).", "r²SCAN single point, 4 runs (10 atoms): from 15 s (128 k-points, light settings) to 33 s (40 k-points, spin-polarised) on 4 vCPUs, summing to 79 s.", "r²SCAN single point, 8 runs: from 6 s (10 atoms, 128 k-points, spin-polarised, light settings) to 35 s (20 atoms, 64 k-points, spin-polarised, light settings) on 16 vCPUs, summing to 2.0 min.", "r²SCAN relaxation (10 atoms, 196 k-points, 7 steps): 17 s on 16 vCPUs (AMD EPYC).", "r²SCAN single point with band energies (10 atoms, 200 k-points, bands at 278 k-points): 17 s on 16 vCPUs (AMD EPYC).", "r²SCAN single point with density of states (10 atoms, 100 k-points, 800-point k-mesh for the density of states): 10 s on 16 vCPUs (AMD EPYC).", "r²SCAN+SOC single point with density of states (10 atoms, 100 k-points, 800-point k-mesh for the density of states): 39 s on 16 vCPUs (AMD EPYC).", "Together these used 61 vCPU-minutes."]}}